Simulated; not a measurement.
{"material": "amorphous SiO₂/largely crystalline HfO₂ with an oxide layer of 50% Al and 50% Ca", "family": "dipole layers between amorphous silica and largely crystalline hafnia", "design": {"dopant": "Ca", "codopant": "Al", "share": 50}, "added_cations_1e14_per_cm2": {"Al": 3.63, "Ca": 3.63}, "method": "Learned potentials made this structure. NEP89 quenched the two films, and PET-MAD relaxed them, and then, with every mass set to 25 u, melted the middle of the stack at 5000 K, held it at 3200 K for 4.5 ps, cooled it to 1400 K in 9 ps and then to 100 K, and relaxed it. r²SCAN at 500 eV (PAW, Γ point, dipole correction) then relaxed it for up to 12 steps, towards 0.12 eV/Å. Atoms tagged 0 stayed where the potentials put them, and those tagged 2 moved as one body. The undoped stacks' and crystalline oxides' values were calculated beforehand in the DFT code, with the same PAW files. A threshold shift is the vacuum step of a blank, which is the same stack with a layer of HfO₂, less this stack's.", "check_against_measurements": "This method missed its check: for six elements, differences between mean shifts were 0.32 V off, where 0.25 was allowed and predicting no change gives 0.44. That supports a large change's direction, and not its size. The other quantities are unchecked. Measured with Al alone, in other stacks: +40 mV for each 10¹⁴/cm² (Suarez-Segovia et al., IEEE Electron Device Letters), and +0.12 V for 0.56 nm of its oxide (Zheng et al., IEEE Transactions on Electron Devices, 2022). No measured shift was compared for Ca.", "limits": "There is no silicon channel, gate metal or fixed charge, and the layer was put at the interface by hand. The potentials have no explicit long-range electrostatics. PET-MAD's energies favour large dipoles more than r²SCAN's do, so it probably exaggerates differences between layers. The slab's free faces can set its gap. The melt's height is fixed by an assumed volume for each oxide, which the added thickness mostly repeats.", "note": "This is one small glass. Its step scatters from glass to glass by 0.6 to 1.2 V, depending on the layer, so only the mean of many is a prediction. A state's shares are as the DFT code divides it among the atoms, and another division would give other shares.", "zero_of_the_shifts": "The blank only adds HfO₂ to HfO₂, which should shift nothing, yet its vacuum step lies 0.26 ± 0.05 V from that of the stack with no layer, for an unknown cause. So the zero of these shifts is unsure by about that much, and those from the blank were mostly more negative than the measured ones.", "threshold_shift_of_all_cells_V": {"mean": -0.407, "standard_error": 0.08, "cells": 128, "mean_from_the_stack_with_no_layer": -0.143}, "r2SCAN": {"vacuum_step_hafnia_less_silica_eV": -0.504, "slab_gap_eV": 3.946, "highest_filled_state_shares": {"O": 0.94, "Si": 0.01, "Hf": 0.01, "Al": 0.04, "Ca": 0.0}, "lowest_empty_state_shares": {"O": 0.41, "Si": 0.01, "Hf": 0.57, "Al": 0.0, "Ca": 0.01}, "threshold_shift_V": -0.848, "largest_force_left_eV_per_angstrom": 0.062, "dopants": {"Al": {"effective_coordination_number": 3.92, "oxygen_bond_angstrom": 1.781, "share_of_its_oxygens_on_Si": 0.29, "share_of_its_oxygens_on_Hf": 0.64}, "Ca": {"effective_coordination_number": 4.74, "oxygen_bond_angstrom": 2.309, "share_of_its_oxygens_on_Si": 0.62, "share_of_its_oxygens_on_Hf": 0.5}}, "Si_O_Si_bridges": 43, "oxygens_on_one_Si": 10, "O_O_bonds": 0}, "structure_from_the_learned_potentials": {"cell_angstrom": [10.5, 10.5, 28.0], "elements": "O O O O Si O O Si O Si O Si O O O O O Si Si O O Si Si Si O Si O O O Si O O O Si Si O O O Si O Si O O Si O Si O O Si O O O O O Si O O O O O O Si O Si Si O O O Si O O Si O O Hf O O O O O Hf O Hf Hf O O O Hf Hf O Hf Hf O O Hf Hf O O O O O O O O O Hf O O Hf Hf O O O O O O O Hf O O O Hf Hf Hf O Hf Hf O O O Hf O O O Hf O O O Hf O Hf O Hf O O Al Ca O Ca Al Al O Al O O O O Ca O O Ca O", "tags": "111010101100111010101010011111110101000001110000000000011001110011110001112212122212112122222111111122121221212212112121112111222212211221112122111111111111111111", "positions_angstrom": [[4.545, 7.524, 15.294], [8.034, 8.285, 9.672], [9.344, 2.208, 11.824], [5.884, 2.443, 5.424], [0.429, 2.031, 11.556], [0.564, 1.267, 5.339], [6.833, 1.952, 12.16], [8.22, 1.629, 8.224], [9.154, 6.03, 9.243], [5.897, 7.241, 14.39], [4.979, 0.571, 7.19], [3.121, 4.092, 7.607], [8.337, 0.037, 10.734], [2.78, 8.772, 9.307], [8.924, 0.196, 13.519], [8.508, 2.124, 5.185], [9.822, 8.784, 11.817], [9.2, 8.319, 5.802], [1.208, 8.355, 8.9], [8.0, 7.351, 5.196], [3.868, 3.363, 10.761], [5.835, 0.018, 8.443], [9.182, 9.222, 10.375], [1.862, 1.843, 8.702], [3.276, 1.653, 5.556], [4.207, 7.969, 8.946], [8.185, 2.277, 9.675], [3.357, 5.013, 8.917], [1.224, 4.588, 10.129], [2.855, 4.653, 10.438], [10.201, 5.653, 11.828], [0.054, 9.411, 9.428], [7.012, 6.582, 7.473], [0.008, 5.778, 10.262], [3.934, 6.487, 6.094], [3.12, 8.245, 12.469], [9.583, 1.3, 7.421], [5.411, 6.386, 5.4], [4.66, 1.943, 6.374], [0.157, 7.94, 5.152], [6.974, 6.236, 5.871], [0.756, 0.473, 12.196], [3.146, 1.31, 9.519], [7.983, 1.588, 11.123], [1.915, 0.639, 7.61], [9.534, 1.0, 5.818], [1.792, 3.168, 7.739], [2.84, 7.321, 5.235], [8.152, 7.243, 8.433], [7.395, 0.229, 8.036], [2.162, 9.77, 5.349], [4.149, 7.168, 7.536], [7.429, 4.682, 5.553], [3.195, 5.057, 6.319], [1.643, 8.293, 5.732], [5.591, 1.084, 9.716], [4.606, 7.292, 10.346], [9.048, 9.944, 5.551], [7.467, 2.858, 7.466], [0.228, 9.263, 14.342], [5.361, 6.935, 12.861], [4.325, 1.797, 10.532], [4.41, 3.12, 7.463], [1.981, 0.748, 5.965], [4.048, 7.06, 11.898], [0.774, 1.862, 9.945], [5.41, 9.03, 8.739], [3.203, 5.671, 11.644], [7.337, 3.072, 5.858], [9.196, 7.953, 7.405], [1.437, 8.235, 7.329], [10.209, 9.904, 12.948], [3.813, 3.187, 15.53], [8.635, 5.706, 16.878], [2.199, 0.465, 22.42], [0.446, 6.863, 22.844], [7.521, 5.87, 19.15], [2.202, 9.711, 20.835], [4.017, 3.392, 18.834], [5.7, 9.719, 20.832], [9.198, 0.466, 22.418], [5.699, 7.192, 21.033], [9.285, 9.753, 18.724], [5.699, 0.468, 22.416], [7.151, 3.318, 18.882], [5.578, 1.379, 17.368], [5.699, 1.942, 21.026], [7.538, 2.013, 17.219], [7.45, 8.305, 21.316], [7.45, 4.423, 22.789], [5.699, 5.718, 22.421], [0.45, 3.051, 21.318], [3.95, 4.422, 22.792], [9.509, 0.65, 16.727], [3.992, 7.324, 17.426], [0.434, 2.012, 17.65], [1.072, 3.158, 12.454], [0.403, 5.807, 18.677], [9.294, 3.159, 17.348], [2.057, 0.86, 17.076], [0.449, 4.421, 22.789], [9.2, 7.187, 21.023], [7.597, 0.526, 18.71], [7.452, 6.865, 22.843], [0.45, 8.614, 19.193], [7.45, 3.055, 21.315], [2.199, 7.184, 21.029], [3.798, 0.604, 18.902], [3.948, 8.303, 21.32], [9.253, 4.74, 18.663], [7.449, 9.673, 22.791], [0.448, 9.67, 22.786], [4.362, 0.081, 14.982], [2.199, 1.934, 21.028], [7.211, 0.514, 15.596], [2.816, 5.75, 16.844], [3.947, 6.864, 22.848], [7.437, 7.205, 17.63], [9.2, 1.937, 21.028], [0.503, 3.306, 19.248], [3.879, 5.956, 19.09], [5.649, 4.819, 18.836], [3.948, 3.054, 21.317], [2.127, 4.877, 18.68], [2.515, 8.649, 17.036], [2.157, 9.818, 18.642], [2.199, 5.714, 22.421], [5.698, 4.47, 20.834], [3.948, 1.614, 22.844], [3.95, 9.672, 22.793], [3.694, 2.059, 17.264], [7.448, 1.616, 22.841], [9.197, 9.714, 20.832], [7.215, 3.342, 15.678], [5.625, 10.217, 18.79], [9.2, 4.464, 20.831], [0.449, 1.612, 22.847], [9.278, 4.345, 14.177], [8.831, 9.79, 15.389], [0.371, 0.583, 19.01], [9.199, 5.717, 22.415], [1.843, 3.462, 17.107], [0.45, 8.3, 21.315], [2.201, 4.463, 20.836], [8.867, 8.578, 16.985], [5.799, 9.852, 15.584], [4.817, 1.946, 13.821], [6.928, 6.109, 14.834], [2.644, 10.0, 11.265], [8.087, 4.901, 15.359], [0.276, 4.642, 13.234], [1.529, 4.971, 14.389], [2.511, 4.442, 15.662], [4.013, 8.601, 19.161], [5.771, 8.964, 17.183], [4.069, 1.04, 11.915], [0.949, 7.041, 9.762], [2.7, 8.919, 14.772], [5.741, 6.167, 17.332], [6.792, 8.663, 14.636], [8.273, 2.349, 13.906], [7.522, 8.518, 19.21]]}, "structure_after_r2SCAN": {"cell_angstrom": [10.5, 10.5, 28.0], "elements": "O O O O Si O O Si O Si O Si O O O O O Si Si O O Si Si Si O Si O O O Si O O O Si Si O O O Si O Si O O Si O Si O O Si O O O O O Si O O O O O O Si O Si Si O O O Si O O Si O O Hf O O O O O Hf O Hf Hf O O O Hf Hf O Hf Hf O O Hf Hf O O O O O O O O O Hf O O Hf Hf O O O O O O O Hf O O O Hf Hf Hf O Hf Hf O O O Hf O O O Hf O O O Hf O Hf O Hf O O Al Ca O Ca Al Al O Al O O O O Ca O O Ca O", "tags": "111010101100111010101010011111110101000001110000000000011001110011110001112212122212112122222111111122121221212212112121112111222212211221112122111111111111111111", "positions_angstrom": [[4.49, 7.262, 15.127], [7.982, 8.279, 9.647], [9.411, 2.098, 11.807], [5.884, 2.443, 5.424], [0.476, 1.914, 11.487], [0.564, 1.267, 5.339], [6.925, 1.871, 12.18], [8.22, 1.629, 8.224], [9.149, 6.039, 9.221], [5.857, 7.032, 14.256], [4.979, 0.571, 7.19], [3.121, 4.092, 7.607], [8.368, 0.007, 10.665], [2.779, 8.768, 9.321], [8.954, -0.03, 13.34], [8.508, 2.124, 5.185], [9.857, 8.649, 11.667], [9.2, 8.319, 5.802], [1.21, 8.354, 8.896], [8.0, 7.351, 5.196], [3.882, 3.393, 10.687], [5.835, 0.018, 8.443], [9.181, 9.19, 10.288], [1.862, 1.843, 8.702], [3.276, 1.653, 5.556], [4.198, 7.962, 8.939], [8.185, 2.277, 9.678], [3.336, 5.038, 8.893], [1.19, 4.56, 10.04], [2.81, 4.637, 10.392], [10.202, 5.586, 11.776], [0.028, 9.403, 9.334], [7.012, 6.582, 7.473], [0.002, 5.762, 10.218], [3.934, 6.487, 6.094], [3.233, 8.197, 12.457], [9.583, 1.3, 7.421], [5.411, 6.386, 5.4], [4.66, 1.943, 6.374], [0.157, 7.94, 5.152], [6.974, 6.236, 5.871], [0.819, 0.345, 12.1], [3.117, 1.305, 9.569], [8.04, 1.54, 11.106], [1.915, 0.639, 7.61], [9.534, 1.0, 5.818], [1.792, 3.168, 7.739], [2.84, 7.321, 5.235], [8.152, 7.243, 8.433], [7.395, 0.229, 8.036], [2.162, 9.77, 5.349], [4.149, 7.168, 7.536], [7.429, 4.682, 5.553], [3.195, 5.057, 6.319], [1.643, 8.293, 5.732], [5.585, 1.108, 9.689], [4.605, 7.228, 10.302], [9.048, 9.944, 5.551], [7.467, 2.858, 7.466], [0.27, 9.044, 14.178], [5.379, 6.651, 12.736], [4.338, 1.831, 10.52], [4.41, 3.12, 7.463], [1.981, 0.748, 5.965], [4.055, 6.961, 11.842], [0.715, 1.811, 9.866], [5.388, 9.042, 8.76], [3.094, 5.665, 11.592], [7.337, 3.072, 5.858], [9.196, 7.953, 7.405], [1.437, 8.235, 7.329], [10.278, 9.731, 12.809], [3.833, 2.888, 15.265], [8.675, 5.349, 16.667], [2.171, -0.009, 22.15], [0.419, 6.39, 22.574], [7.481, 5.428, 18.875], [2.174, 9.238, 20.565], [3.993, 2.943, 18.471], [5.672, 9.245, 20.562], [9.17, -0.008, 22.148], [5.672, 6.718, 20.763], [9.245, 9.29, 18.474], [5.671, -0.005, 22.146], [7.167, 2.88, 18.684], [5.586, 1.01, 17.189], [5.671, 1.468, 20.756], [7.527, 1.645, 17.04], [7.422, 7.832, 21.046], [7.422, 3.95, 22.519], [5.671, 5.244, 22.15], [0.423, 2.577, 21.048], [3.922, 3.949, 22.522], [9.435, 0.322, 16.41], [3.938, 6.891, 17.227], [0.404, 1.576, 17.36], [1.147, 3.058, 12.329], [0.427, 5.33, 18.45], [9.284, 2.781, 17.07], [1.964, 0.362, 16.72], [0.421, 3.947, 22.519], [9.172, 6.713, 20.753], [7.598, 0.109, 18.446], [7.424, 6.392, 22.572], [0.397, 8.156, 18.923], [7.422, 2.582, 21.045], [2.171, 6.71, 20.759], [3.724, 0.17, 18.554], [3.92, 7.83, 21.049], [9.252, 4.333, 18.423], [7.422, 9.2, 22.52], [0.42, 9.197, 22.516], [4.276, 0.002, 15.079], [2.171, 1.46, 20.758], [7.155, 0.275, 15.319], [2.815, 5.307, 16.66], [3.919, 6.39, 22.578], [7.398, 6.776, 17.363], [9.172, 1.464, 20.758], [0.51, 2.823, 18.97], [3.864, 5.501, 18.9], [5.587, 4.371, 18.577], [3.921, 2.581, 21.047], [2.14, 4.363, 18.432], [2.428, 8.175, 16.836], [2.09, 9.381, 18.391], [2.171, 5.241, 22.151], [5.671, 3.996, 20.564], [3.921, 1.14, 22.574], [3.923, 9.199, 22.523], [3.655, 1.522, 16.826], [7.42, 1.142, 22.571], [9.169, 9.241, 20.562], [7.15, 3.08, 15.471], [5.585, 9.838, 18.568], [9.172, 3.99, 20.561], [0.421, 1.139, 22.577], [9.267, 4.151, 14.008], [8.728, 9.46, 15.132], [0.327, 0.127, 18.704], [9.171, 5.243, 22.145], [1.82, 2.988, 16.776], [0.422, 7.827, 21.045], [2.174, 3.989, 20.566], [8.782, 8.216, 16.688], [5.745, 9.648, 15.461], [5.16, 1.832, 13.805], [6.961, 5.99, 14.79], [2.826, 9.981, 11.306], [8.044, 4.634, 15.171], [0.274, 4.512, 13.112], [1.533, 4.805, 14.248], [2.502, 4.08, 15.431], [3.995, 8.171, 18.909], [5.776, 8.642, 16.955], [4.166, 1.093, 11.921], [0.95, 7.029, 9.74], [2.61, 8.764, 14.728], [5.684, 5.769, 17.104], [6.667, 8.499, 14.384], [8.457, 2.086, 13.912], [7.51, 8.071, 18.947]]}, "run_times": ["melt and quench of 2 cells with the learned potential PET-MAD, 64 runs (162 atoms): 1,917 to 4,628 s each on 4 vCPUs (AMD EPYC, Intel Xeon).", "r²SCAN relaxation, 128 runs (162 atoms): 103 to 1,247 s each on 16 vCPUs (AMD EPYC, Intel Xeon).", "HSE06 single point, 4 runs (162 atoms): 404 to 486 s each on 16 vCPUs (AMD EPYC)."]}